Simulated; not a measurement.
{"series": "Ions by the loss of Br from BMe₃₋ₙBrₙ, in the gas", "what_changes": "the number of Me ligands that Br replaces, n", "about": "These values are gathered from the members' own records, and the series may have further members that aren't given here. A pair of members is compared in the methods that have both. The methods disagree on it if two put it in opposite orders, each by more than any stated margin, and it's otherwise too close to tell if one is within that margin. Signs are counted likewise. A percentage is null where the mean size is within the margin. Agreement between methods doesn't show that they're right.", "quantities": [{"quantity": "the threshold at 0 K of dissociative attachment, with the electron on what is lost, in eV", "methods_and_checks": ["A threshold is the least energy that an electron has to bring for the parts at rest, with no barrier or resonance calculated, and a negative one means that the step gives out energy. Single points in PySCF, in a triple-zeta basis with diffuse functions (quadruple zeta for CCSD(T)), on ωB97X-D3(BJ) structures, with a shared spin–orbit shift and, unless the value is vertical, zero-point energy. A member may never have been made. Each ion has the lowest form that any start reached. Other isomers weren't searched for, and may lie lower. Thresholds of attachment aren't checked against measurements."], "members": [{"member": "e⁻ + BMe2Br → BMe2 + Br⁻", "ωB97M-V": 1.33, "PBE0-D3(BJ)": 1.25, "r²SCAN-D4": 1.14, "B2GP-PLYP-D3(BJ)": 1.27, "CCSD(T)": 1.28}, {"member": "e⁻ + BMeBr2 → BMeBr + Br⁻", "ωB97M-V": 1.16, "PBE0-D3(BJ)": 1.09, "r²SCAN-D4": 0.96, "B2GP-PLYP-D3(BJ)": 1.1, "CCSD(T)": 1.09}, {"member": "e⁻ + BBr3 → BBr2 + Br⁻", "ωB97M-V": 1.02, "PBE0-D3(BJ)": 0.93, "r²SCAN-D4": 0.8, "B2GP-PLYP-D3(BJ)": 0.96, "CCSD(T)": 0.93}], "agreement": {"margin": 0.05, "all methods": {"on_each_member's_sign": {"agree": 3, "disagree": 0}, "on_each_pair's_order": {"agree": 3, "disagree": 0}}, "PBE0-D3(BJ) against ωB97M-V": {"on_each_member's_sign": {"agree": 3, "disagree": 0}, "on_each_pair's_order": {"agree": 3, "disagree": 0}, "mean_difference": -0.08, "mean_absolute_difference_as_percent_of_the_mean_size": 6.8, "mean_absolute_difference_in_changes_between_members_as_percent_of_their_mean_size": 6.5}, "r²SCAN-D4 against ωB97M-V": {"on_each_member's_sign": {"agree": 3, "disagree": 0}, "on_each_pair's_order": {"agree": 3, "disagree": 0}, "mean_difference": -0.203, "mean_absolute_difference_as_percent_of_the_mean_size": 17.4, "mean_absolute_difference_in_changes_between_members_as_percent_of_their_mean_size": 9.7}, "B2GP-PLYP-D3(BJ) against ωB97M-V": {"on_each_member's_sign": {"agree": 3, "disagree": 0}, "on_each_pair's_order": {"agree": 3, "disagree": 0}, "mean_difference": -0.06, "mean_absolute_difference_as_percent_of_the_mean_size": 5.1, "mean_absolute_difference_in_changes_between_members_as_percent_of_their_mean_size": 0.0}, "CCSD(T) against ωB97M-V": {"on_each_member's_sign": {"agree": 3, "disagree": 0}, "on_each_pair's_order": {"agree": 3, "disagree": 0}, "mean_difference": -0.07, "mean_absolute_difference_as_percent_of_the_mean_size": 6.0, "mean_absolute_difference_in_changes_between_members_as_percent_of_their_mean_size": 12.9}}}, {"quantity": "the threshold at 0 K of dissociative ionisation, in eV", "methods_and_checks": ["A threshold is the least energy that an electron has to bring for the parts at rest, with no barrier or resonance calculated, and a negative one means that the step gives out energy. Single points in PySCF, in a triple-zeta basis with diffuse functions (quadruple zeta for CCSD(T)), on ωB97X-D3(BJ) structures, with a shared spin–orbit shift and, unless the value is vertical, zero-point energy. A member may never have been made. Each ion has the lowest form that any start reached. Other isomers weren't searched for, and may lie lower. The check that follows covers only the members that are marked as within it. On 16 measured thresholds of dissociative ionisation (of halomethanes, three hydrides and three carbonyls), ωB97M-V is off by a mean of 0.25 eV (2.1%), which passes the limit of 3% that was set beforehand, as do its trends."], "members": [{"member": "e⁻ + BMe2Br → BMe2⁺ + Br + 2 e⁻", "ωB97M-V": 10.42, "PBE0-D3(BJ)": 10.59, "r²SCAN-D4": 10.57, "B2GP-PLYP-D3(BJ)": 10.5, "CCSD(T)": 10.6}, {"member": "e⁻ + BMeBr2 → BMeBr⁺ + Br + 2 e⁻", "ωB97M-V": 10.88, "PBE0-D3(BJ)": 11.04, "r²SCAN-D4": 11.02, "B2GP-PLYP-D3(BJ)": 10.92, "CCSD(T)": 10.99}, {"member": "e⁻ + BBr3 → BBr2⁺ + Br + 2 e⁻", "ωB97M-V": 11.26, "PBE0-D3(BJ)": 11.41, "r²SCAN-D4": 11.37, "B2GP-PLYP-D3(BJ)": 11.26, "CCSD(T)": 11.31}], "agreement": {"margin": 0.05, "all methods": {"on_each_member's_sign": {"agree": 3, "disagree": 0}, "on_each_pair's_order": {"agree": 3, "disagree": 0}}, "PBE0-D3(BJ) against ωB97M-V": {"on_each_member's_sign": {"agree": 3, "disagree": 0}, "on_each_pair's_order": {"agree": 3, "disagree": 0}, "mean_difference": 0.16, "mean_absolute_difference_as_percent_of_the_mean_size": 1.5, "mean_absolute_difference_in_changes_between_members_as_percent_of_their_mean_size": 2.4}, "r²SCAN-D4 against ωB97M-V": {"on_each_member's_sign": {"agree": 3, "disagree": 0}, "on_each_pair's_order": {"agree": 3, "disagree": 0}, "mean_difference": 0.133, "mean_absolute_difference_as_percent_of_the_mean_size": 1.2, "mean_absolute_difference_in_changes_between_members_as_percent_of_their_mean_size": 4.8}, "B2GP-PLYP-D3(BJ) against ωB97M-V": {"on_each_member's_sign": {"agree": 3, "disagree": 0}, "on_each_pair's_order": {"agree": 3, "disagree": 0}, "mean_difference": 0.04, "mean_absolute_difference_as_percent_of_the_mean_size": 0.4, "mean_absolute_difference_in_changes_between_members_as_percent_of_their_mean_size": 9.5}, "CCSD(T) against ωB97M-V": {"on_each_member's_sign": {"agree": 3, "disagree": 0}, "on_each_pair's_order": {"agree": 3, "disagree": 0}, "mean_difference": 0.113, "mean_absolute_difference_as_percent_of_the_mean_size": 1.0, "mean_absolute_difference_in_changes_between_members_as_percent_of_their_mean_size": 15.5}}}, {"quantity": "the threshold at 0 K of dissociative attachment, with the electron on what remains, in eV", "methods_and_checks": ["A threshold is the least energy that an electron has to bring for the parts at rest, with no barrier or resonance calculated, and a negative one means that the step gives out energy. Single points in PySCF, in a triple-zeta basis with diffuse functions (quadruple zeta for CCSD(T)), on ωB97X-D3(BJ) structures, with a shared spin–orbit shift and, unless the value is vertical, zero-point energy. A member may never have been made. Each ion has the lowest form that any start reached. Other isomers weren't searched for, and may lie lower. Thresholds of attachment aren't checked against measurements."], "members": [{"member": "e⁻ + BMe2Br → BMe2⁻ + Br", "ωB97M-V": 4.5, "PBE0-D3(BJ)": 4.62, "r²SCAN-D4": 4.62, "B2GP-PLYP-D3(BJ)": 4.54, "CCSD(T)": 4.37}, {"member": "e⁻ + BMeBr2 → BMeBr⁻ + Br", "ωB97M-V": 3.52, "PBE0-D3(BJ)": 3.73, "r²SCAN-D4": 3.74, "B2GP-PLYP-D3(BJ)": 3.65, "CCSD(T)": 3.46}, {"member": "e⁻ + BBr3 → BBr2⁻ + Br", "ωB97M-V": 2.56, "PBE0-D3(BJ)": 2.75, "r²SCAN-D4": 2.74, "B2GP-PLYP-D3(BJ)": 2.7, "CCSD(T)": 2.47}], "agreement": {"margin": 0.05, "all methods": {"on_each_member's_sign": {"agree": 3, "disagree": 0}, "on_each_pair's_order": {"agree": 3, "disagree": 0}}, "PBE0-D3(BJ) against ωB97M-V": {"on_each_member's_sign": {"agree": 3, "disagree": 0}, "on_each_pair's_order": {"agree": 3, "disagree": 0}, "mean_difference": 0.173, "mean_absolute_difference_as_percent_of_the_mean_size": 4.9, "mean_absolute_difference_in_changes_between_members_as_percent_of_their_mean_size": 4.6}, "r²SCAN-D4 against ωB97M-V": {"on_each_member's_sign": {"agree": 3, "disagree": 0}, "on_each_pair's_order": {"agree": 3, "disagree": 0}, "mean_difference": 0.173, "mean_absolute_difference_as_percent_of_the_mean_size": 4.9, "mean_absolute_difference_in_changes_between_members_as_percent_of_their_mean_size": 5.2}, "B2GP-PLYP-D3(BJ) against ωB97M-V": {"on_each_member's_sign": {"agree": 3, "disagree": 0}, "on_each_pair's_order": {"agree": 3, "disagree": 0}, "mean_difference": 0.103, "mean_absolute_difference_as_percent_of_the_mean_size": 2.9, "mean_absolute_difference_in_changes_between_members_as_percent_of_their_mean_size": 5.2}, "CCSD(T) against ωB97M-V": {"on_each_member's_sign": {"agree": 3, "disagree": 0}, "on_each_pair's_order": {"agree": 3, "disagree": 0}, "mean_difference": -0.0933, "mean_absolute_difference_as_percent_of_the_mean_size": 2.6, "mean_absolute_difference_in_changes_between_members_as_percent_of_their_mean_size": 3.6}}}]}